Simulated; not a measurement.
{"formula": "LaAg2BiO2S2", "space_group": "P4mm", "property": "relaxed structure and formation energy", "method": {"name": "r²SCAN", "program": "dft", "known_error": "On compounds other than oxides and halides in our tests, it missed measured formation enthalpies by 0.06 eV per atom and volumes by 1.6% on average. Its competing phases and elements may have used any of our builds. Put on one zero, their energies agreed within 0.13 meV per atom in nine of ten, but about one magnetic run in fifty ended in another state."}, "notes": ["A learned potential took the relaxation's first steps, and DFT finished it. No distortion of lower symmetry was looked for, except any that an order of spins or orbitals brings, so the crystal may be unstable against one.", "The values with spin–orbit coupling rest on a further run, with no atom moved. All the others leave it out. In our tests on four compounds of Pb, formation energies lay 0.12 eV per atom below measured enthalpies on average without the coupling, and 0.03 below with it.", "The hull is built from a list of measured and predicted phases of these elements, in the same method. Most of those were relaxed by a learned potential and then loosely by DFT, which in a few left the potential's cell as it was.", "In our tests the cohesive energies of 22 transition metals missed by 0.4 eV per atom on average, and a compound carries its elements' errors in proportion.", "Without spin–orbit coupling, which lowers free atoms of Tl, Pb, Bi and Po, the cohesive energy is too high.", "A label such as S1 counts that element's sites, in the structure's order.", "Our list of phases has no other structure of this formula, so none was compared.", "r²SCAN puts Cu's and Ag's filled d levels too high, so such a compound's gap is typically 0.6 to 1.1 eV too narrow, and can close.", "With spin–orbit coupling a gap in r²SCAN is usually too narrow, so it needn't be nearer the real one than the gap without."], "values": {"formation_energy_eV_per_atom": -1.46, "energy_above_hull_meV_per_atom": 48, "cohesive_energy_eV_per_atom": 4.4, "band_gap_eV": 1.04, "gap_is_direct": false, "least_direct_gap_eV": 1.12, "density_g_per_cm3": 7.45, "volume_Å3_per_atom": 18.38, "magnetic_order": "none", "formation_energy_with_spin_orbit_eV_per_atom": -1.402, "band_gap_with_spin_orbit_eV": 0.85, "least_direct_gap_with_spin_orbit_eV": 0.94, "dimensions_of_bonding": 3, "is_polar": true, "nearest_neighbours_Å": {"Bi–O": 2.31, "La–O": 2.4, "Ag–S": 2.63}, "neighbours": {"Ag": "4 S (2 at 2.63 and 2 at 2.74 Å) and 4 Ag at 2.83 Å [AgS₄ tetrahedron, angles 94 to 116°]", "La": "4 O at 2.40 Å and 4 S at 3.18 Å", "Bi": "4 O at 2.31 Å and 4 S at 3.29 Å [1 more S at 3.91 Å]", "O": "2 Bi at 2.31 Å and 2 La at 2.40 Å", "S1": "4 Ag at 2.63 Å and 4 Bi at 3.29 Å", "S2": "4 Ag at 2.74 Å and 4 La at 3.18 Å"}, "shortest_distances_of_other_pairs_Å": {"La–Bi": 3.76, "Ag–La": 3.86, "Ag–Bi": 3.93}, "lowest_mixture_of_other_formulas": [{"formula": "LaBiOS2", "space_group": "P4/nmm", "share_of_atoms": 0.312, "formation_energy_eV_per_atom": -1.949, "structure_is_from": "the Materials Project"}, {"formula": "La2O2(SO4)", "space_group": "C2/c", "share_of_atoms": 0.281, "formation_energy_eV_per_atom": -2.959, "structure_is_from": "the Materials Project"}, {"formula": "Ag", "share_of_atoms": 0.25}, {"formula": "Bi2S3", "space_group": "Pnma", "share_of_atoms": 0.156, "formation_energy_eV_per_atom": -0.427, "structure_is_from": "the Materials Project"}], "energy_above_that_mixture_meV_per_atom": 48}, "structure": {"cell": {"a": 4.009, "c": 9.15}, "sites": [["Ag", "2c", 0.5, 0, 0], ["La", "1a", 0, 0, 0.3606], ["Bi", "1b", 0.5, 0.5, 0.6311], ["O", "2c", 0.5, 0, 0.5055], ["S", "1a", 0, 0, 0.8138], ["S", "1b", 0.5, 0.5, 0.2036]], "relaxed_in": "r²SCAN", "before_relaxation": {"source": "a calculated one from the Open Quantum Materials Database", "space_group": "P4mm", "cell": {"a": 4.031, "c": 9.058}, "sites": [["Ag", "2c", 0.5, 0, 0], ["La", "1a", 0, 0, 0.3603], ["Bi", "1b", 0.5, 0.5, 0.6338], ["O", "2c", 0.5, 0, 0.5039], ["S", "1a", 0, 0, 0.8109], ["S", "1b", 0.5, 0.5, 0.2031]]}}, "notes_on_the_results": {"notes": ["Through its 4 S, Ag shares edges with 4 Ag, 2 La and 2 Bi, and corners with 4 Ag (Ag–S–Ag 94 to 99°), 4 La and 4 Bi. Through its 4 O and 4 S, La shares faces with 4 La, edges with 4 Ag and 4 Bi, and corners with 8 Ag and 4 La. Through its 4 O and 4 S, Bi shares faces with 4 Bi, edges with 4 Ag and 4 La, and corners with 8 Ag and 4 Bi.", "The strongest bonds, judged by their lengths, form layers, but the longer bonds between those, of which the shortest is Bi–S at 3.29 Å, add up to enough for the network to count as three-dimensional. They wouldn't if all were about 0.1 Å longer, so calling it three-dimensional says little about how firmly the layers hold.", "The formation energy is relative to fcc Ag, double hcp La, rhombohedral Bi, O₂ molecules and orthorhombic S₈.", "No moments survive from a start with parallel spins.", "The band gap is indirect, from R to Z. The least direct gap lies at Z."]}, "run_times": {"relaxation_and_ground_state": ["The learned potential PET-MAD, first guess at the structure, which DFT may not use (8 atoms): 13 s on 4 vCPUs (AMD EPYC).", "r²SCAN single point, 2 runs (8 atoms): 6 s (75 k-points) and 10 s (64 k-points, spin-polarised) on 4 vCPUs (AMD EPYC).", "r²SCAN relaxation, 2 runs (8 atoms): 15 s (64 k-points, 6 steps) and 26 s (256 k-points, 4 steps) on 4 vCPUs (AMD EPYC).", "r²SCAN single point with band energies, 3 runs (8 atoms, 64 k-points): from 8 s (bands at 6 k-points) to 15 s (bands at 63 k-points) on 4 vCPUs (AMD EPYC), summing to 33 s.", "r²SCAN+SOC single point with band energies (8 atoms, 75 k-points, bands at 11 k-points): 16 s on 4 vCPUs (AMD EPYC).", "r²SCAN+SOC single point with band energies (8 atoms, 75 k-points, with a search for the band edges over many further k-points): 8 s on 16 vCPUs (AMD EPYC).", "Together these used 10 vCPU-minutes."]}}